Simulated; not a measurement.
{"subject": "Segregation of F as an interstitial to the (011) twin boundary of TiSi2 (C54)", "series": ["Guests as interstitials at the (011) twin boundary of TiSi2 (C54), in which the guest changes", "F as an interstitial at the grain boundaries of TiSi2 (C54), in which the boundary changes"], "method": "Plane-wave PAW r²SCAN, at a cutoff of 570 eV, with no spin–orbit coupling, zero-point energy or entropy. The periodic cell has 192 sites and one guest for every 1.13 nm² of the boundary, 11.2 Å from its images. Its size is fixed, and its second boundary, whose atoms are held, is 12.0 Å away. The learned potential PET-MAD proposed forms at the boundary from 65 starts. r²SCAN relaxed 6 of those forms, mostly the likeliest to be lowest. The perfect crystal, in a cell of 96 sites, was searched likewise. The potential also started the guest on the host's sites, with that atom pushed into a hole or onto the face, and in further holes. Forms that DFT found lower from those are included. Throughout, the perfect crystal included, the guest is an added atom. It may prefer another sort of site, which isn't compared here. A guest beside a vacancy wasn't tried, and a large one may lie lower there. Relaxations ran to 0.015 eV/Å, looser than the program's default, on 4 k-points with a Gaussian smearing of 0.25 eV. Each energy is a single point on 22 k-points, at a smearing of 0.15 eV, with a search for lower electronic states, extrapolated to no smearing. In those the program solves a few k-points and interpolates to the rest, which isn't its default, and the search's trials take a coarser mesh. The other cells' meshes are about as dense. The other methods are such single points on r²SCAN's lowest structures, scaled to their own volume of TiSi2: PBEsol (510 eV, lengths × 0.996) and RPBE (510 eV, lengths × 1.0114). Neighbours are an element's atoms up to 1.25 times as far as its nearest. A segregation energy is a form's energy less that of the guest's lowest form in the perfect crystal, so a negative one means that the boundary binds it. Whether the guest would dissolve or precipitate isn't tested.", "known_errors": "In our tests on 6 cases in conducting compounds, twice the area moved the lowest segregation energy by 0.03 eV on average (3% of the mean size, and at most 0.05 eV), and the change in the work of separation by 0.02 eV on average (2% of the mean size, and at most 0.03 eV). Harder searches on other potentials found a form over 0.05 eV lower, in the bulk or at the boundary, in 1 of 20 random cases, and on the faces in 1 of 20. The wider cells were of NiAl, RuAl and TiN, the searches were in those, ZrN and TaN, and neither had a silicide or an antisite. An added guest in a conducting compound has many forms. ", "lab_check": "Too few measurements could be compared to pass or fail our segregation energies in conducting compounds. Against the only one, a loosely measured free energy in NiAl, r²SCAN bound the guest too strongly, by 438% of the measured size.", "clean_boundary": {"method": "r²SCAN", "crystal": "C54", "disorientation_deg": 88.03, "energy_J_m2": 0.273, "excess_volume_A": 0.12, "work_of_separation_J_m2": 3.71, "roomiest_hole_radius_A": 2.19, "roomiest_hole_radius_in_the_bulk_A": 1.74, "repeat_in_coincidence_cells": 1, "found_by": "A search of 1,394 trials on interatomic potentials, ranked by the learned PET-MAD, varied the grains' slide, the boundary's number of atoms and its repeat, at the crystal's composition. r²SCAN relaxed the lowest candidates, and this is the lowest of those that ended soundly, or the simplest that ties with it."}, "in_the_perfect_crystal": [{"form": "interstitial", "r²SCAN": {"nearest_site_of_the_clean_cell_A": 1.02, "guest_to_neighbours_A": {"Si": [1.73], "Ti": [1.97, 2.13]}, "guest_Voronoi_volume_A3": 11.0, "largest_move_of_the_host_A": 0.84, "guest_Bader_charge_e": -0.95}}, {"form": "interstitial", "r²SCAN": {"nearest_site_of_the_clean_cell_A": 1.15, "guest_to_neighbours_A": {"Si": [1.77, 2.12], "Ti": [2.27, 2.3]}, "guest_Voronoi_volume_A3": 11.3, "largest_move_of_the_host_A": 0.8, "guest_Bader_charge_e": -0.98, "above_the_lowest_eV": 0.03}}], "at_the_boundary": [{"form": "interstitial, 0.6 Å from the plane", "such_places_per_nm2": 14.13, "r²SCAN": {"nearest_site_of_the_clean_cell_A": 1.36, "guest_to_neighbours_A": {"Si": [1.81], "Ti": [2.02, 2.06]}, "guest_Voronoi_volume_A3": 11.4, "largest_move_of_the_host_A": 0.48, "guest_Bader_charge_e": -0.95, "segregation_energy_eV": -1.11}}, {"form": "interstitial, on the plane", "such_places_per_nm2": 7.07, "r²SCAN": {"nearest_site_of_the_clean_cell_A": 1.37, "guest_to_neighbours_A": {"Si": [1.86, 1.86], "Ti": [2.01]}, "guest_Voronoi_volume_A3": 12.4, "largest_move_of_the_host_A": 0.51, "guest_Bader_charge_e": -1.0, "segregation_energy_eV": -0.74}}, {"form": "interstitial, 1.2 Å from the plane", "such_places_per_nm2": 14.13, "r²SCAN": {"nearest_site_of_the_clean_cell_A": 0.99, "guest_to_neighbours_A": {"Si": [1.78], "Ti": [2.05, 2.06]}, "guest_Voronoi_volume_A3": 11.5, "largest_move_of_the_host_A": 0.82, "guest_Bader_charge_e": -0.94, "segregation_energy_eV": -0.52}}, {"form": "interstitial, 3.0 Å from the plane", "such_places_per_nm2": 14.13, "r²SCAN": {"nearest_site_of_the_clean_cell_A": 1.22, "guest_to_neighbours_A": {"Si": [1.76], "Ti": [2.22, 2.26]}, "guest_Voronoi_volume_A3": 12.2, "largest_move_of_the_host_A": 1.38, "guest_Bader_charge_e": -0.96, "segregation_energy_eV": -0.2}}], "lowest_form": {"segregation_energy_eV": {"r²SCAN": -1.11, "PBEsol": -1.21, "RPBE": -1.12}, "agreement": "The methods agree on the sign. In r²SCAN, PBEsol and RPBE the boundary binds the guest. They span 0.10 eV, or 8% of the largest."}, "cohesion": {"method": "The cell is parted at the weakest cut that was found for the clean boundary (others may be as weak) by 13 Å of vacuum, with a dipole correction, and relaxed. The change in the work of separation is the guest's energy on the faces less that in its lowest form at the boundary (Rice and Wang's measure), so a positive one strengthens it and a negative one embrittles it. This is ideal brittle parting, with no plasticity, and it matters only as far as the guest gathers there. r²SCAN relaxed 4 of the potential's forms on the faces.", "lab_check": "Too few measurements could be compared to pass or fail our changes to cohesion in conducting compounds. r²SCAN had the right sign for 0 of 2 guests that mechanical tests find to strengthen NiAl's boundaries, or for 2 of 2 with the guest left where the cut finds it. No other compound was checked.", "doubts": ["Some of these results are doubtful; see the notes after them."], "with_the_guest_in_its_lowest_form_on_or_just_under_either_face": {"form": "added, in the outermost plane of a face", "r²SCAN": {"guest_to_neighbours_A": {"Ti": [1.98, 1.99]}, "largest_move_of_the_host_A": 1.35, "guest_Bader_charge_e": -0.76, "change_in_work_function_eV": 0.1, "segregation_energy_eV": -5.03}, "change_in_work_of_separation_eV_per_guest": {"r²SCAN": -3.92, "PBEsol": -3.86, "RPBE": -3.93}, "at_this_coverage": {"r²SCAN": {"J_m2": -0.55, "percent_of_the_clean_work": -15.0}}, "agreement": "The methods agree on the sign. In r²SCAN, PBEsol and RPBE it lowers the work of separation of the boundary. They span 0.07 eV, or 2% of the largest."}, "with_the_guest_left_where_that_cut_finds_it": {"form": "added, in the outermost plane of a face", "r²SCAN": {"guest_to_neighbours_A": {"Ti": [1.98, 2.01]}, "largest_move_of_the_host_A": 1.46, "guest_Bader_charge_e": -0.76, "change_in_work_function_eV": 0.03, "segregation_energy_eV": -4.77}, "change_in_work_of_separation_eV_per_guest": {"r²SCAN": -3.66, "PBEsol": -3.61, "RPBE": -3.63}, "at_this_coverage": {"r²SCAN": {"J_m2": -0.52, "percent_of_the_clean_work": -14.0}}, "agreement": "The methods agree on the sign. In r²SCAN, PBEsol and RPBE it lowers the work of this parting, which isn't the easiest. They span 0.05 eV, or 1% of the largest."}, "notes_on_the_results": {"doubts": ["Relaxed again without the guest, the host of the lowest form on the faces ends in another form, 0.18 eV below the clean parted cell in r²SCAN. The guest's energies there count from that host. If it takes that form only once the guest has gone, they're too high by as much.", "A form that counts on the faces moves three or more of the host's atoms by over 0.6 Å in this narrow cell, so its energy may depend on the coverage. ", "Relaxed again without the guest, the host of the form that the cut leaves ends in another form, 0.10 eV below the clean parted cell in r²SCAN. The guest's energies there count from that host. If it takes that form only once the guest has gone, they're too high by as much."]}}, "structure": {"about": "The lowest form at the boundary, relaxed in r²SCAN, in Å, from the guest outwards. The boundary is normal to z.", "cell": [[9.558, 5.923, 0.0], [-9.558, 5.923, 0.0], [0.0, 0.0, 23.911]], "atoms": "F 0.00 0.00 0.00; Si 0.06 -0.18 1.80; Ti 1.46 -1.17 -0.76; Ti 0.10 1.93 -0.71; Si -2.39 1.01 0.54; Si -1.32 -2.30 0.51; Si 0.17 -0.08 -2.80; Si 2.62 0.93 0.49; Si -1.02 -2.07 -1.81; Si -2.30 0.96 -1.79; Si 2.52 0.96 -1.81; Ti -1.07 2.04 2.42; Ti -2.26 -0.96 2.37; Si 1.33 2.89 1.34; Si 1.29 -2.99 1.35; Ti 2.48 -0.95 2.38; Ti -3.41 -1.09 -0.65; Si 1.37 1.16 3.34; Si 0.14 -2.02 3.40; Si -1.05 3.90 0.50; Ti 0.11 -4.06 -0.67; Si 1.35 2.95 -2.67; Si 3.72 -2.03 0.49; Si 1.37 -3.03 -2.68; Ti -1.03 2.01 -3.67; Ti -2.25 -0.95 -3.67; Si -1.06 3.93 -1.81; Si -1.07 0.06 4.41; Ti 2.53 -0.97 -3.68; Si 3.80 -2.02 -1.83; Si -3.49 2.97 1.37; Ti -1.06 -3.99 2.43; Si -3.51 -3.03 1.40; Si -4.67 -0.03 1.35; Ti 3.74 2.02 2.41; Si -3.47 1.08 3.34; Si 1.36 1.08 -4.65; Si 0.16 -1.90 -4.65; Ti 1.38 4.82 -0.65; Ti -4.68 1.87 -0.64; Si 4.91 -0.04 1.36; Si -3.43 2.93 -2.65; Si 0.15 4.04 3.35; Ti 4.89 1.86 -0.66; Si -3.43 -3.00 -2.65; Si -4.64 -0.03 -2.65; Ti -1.03 -3.92 -3.69; Ti 1.32 -0.85 5.33; Si 4.94 -0.02 -2.66; Ti 3.75 2.01 -3.69; Si -2.27 -2.92 4.40; Si 3.71 0.06 4.39; Ti 0.13 2.11 5.35; Si -1.04 0.06 -5.68; Si -2.27 3.03 4.39; Si 2.51 -2.91 4.39; Si -3.44 1.07 -4.63; Si 2.54 3.05 4.41; Si -4.64 -1.88 3.36; Si 1.32 -4.87 3.36; Si 0.15 4.04 -4.64; Si -5.83 -2.03 0.50; Si 4.90 -1.89 3.35; Ti 6.15 -1.09 -0.65; Ti -3.44 -0.86 5.34; Si -5.81 -2.03 -1.81; Ti 0.13 -3.85 5.36; Ti -5.84 2.01 2.39; Si -1.05 -1.79 6.29; Si -2.25 -2.90 -5.67; Si 3.73 0.06 -5.68; Si -2.27 1.19 6.30; Si -2.25 3.02 -5.67; Si -4.62 -1.88 -4.63; Ti 1.34 -0.86 -6.64; Si 1.34 -4.86 -4.64; Si 2.53 -2.91 -5.68; Si 2.52 1.18 6.30; Si 2.54 3.03 -5.68; Ti 0.15 2.10 -6.63; Si 4.93 -1.89 -4.64; Si 6.09 1.06 3.36; Si -7.06 0.93 0.51; Ti -5.81 2.00 -3.68; Si -5.84 0.06 4.39; Si -7.02 0.92 -1.80; Si 0.14 0.17 7.34; Si 7.30 0.93 0.50; Ti -4.65 2.10 5.34; Ti 1.33 5.07 5.35; Ti -7.05 -0.97 2.38; Ti -3.44 -0.86 -6.63; Si 3.71 -1.78 6.30; Ti 4.91 2.10 5.35; Si 7.30 0.93 -1.81; Si -1.06 4.14 6.31; Ti 0.15 -3.82 -6.63; Ti 7.29 -0.95 2.39; Si 6.12 1.08 -4.64; Si -1.05 -1.78 -7.59; Si 1.32 -2.79 7.34; Ti -7.03 -0.95 -3.69; Si -2.25 1.18 -7.58; Si 2.53 1.18 -7.58; Si 1.32 3.13 7.34; Si -5.82 0.06 -5.68; Ti 6.09 -0.86 5.34; Ti 7.30 -0.95 -3.69; Ti -4.63 2.10 -6.63; Ti 1.34 5.06 -6.63; Ti 4.92 2.10 -6.63; Si -3.46 -2.79 7.34; Ti -2.27 -0.77 8.29; Si 0.15 0.17 -8.63; Si 3.73 -1.78 -7.58; Ti -1.04 2.20 8.29; Si -4.63 0.17 7.34; Ti 2.51 -0.77 8.29; Si -3.46 3.13 7.34; Si -1.05 4.14 -7.58; Si -5.82 -1.78 6.31; Si 4.92 0.17 7.34; Ti 6.12 -0.86 -6.63; Ti -1.04 -3.73 8.29; Si 1.33 -2.79 -8.63; Si 1.33 3.13 -8.62; Si 0.14 -5.76 7.35; Ti 3.74 2.20 8.29; Si 0.13 -1.69 9.32; Si 1.34 1.27 9.32; Si -9.42 -0.04 1.34; Si -7.04 1.18 6.30; Si 8.49 0.04 4.40; Si -3.45 -2.79 -8.62; Si 7.29 1.17 6.30; Si -5.82 -1.78 -7.59; Si -9.41 -0.03 -2.66; Si -4.63 0.17 -8.62; Si -3.45 3.13 -8.62; Ti -2.26 -0.76 -9.57; Ti -1.04 2.20 -9.57; Ti 2.52 -0.76 -9.57; Si 4.93 0.17 -8.62; Si -3.44 1.27 9.32; Si -1.04 0.31 10.16; Si 8.52 0.06 -5.68; Si 0.13 4.23 9.32; Ti -1.04 -3.72 -9.57; Ti -5.82 2.20 8.29; Si 0.15 -5.76 -8.63; Si -7.03 1.18 -7.58; Si 1.34 -4.65 9.32; Ti 3.74 2.20 -9.57; Si -4.65 -1.69 9.32; Si 7.31 1.18 -7.58; Si 4.91 -1.69 9.32; Si -2.26 -2.65 10.16; Si 0.13 -1.69 -10.61; Si 1.34 1.27 -10.61; Si 2.52 -2.65 10.16; Si 3.74 0.31 10.16; Ti -7.04 -0.76 8.29; Si -2.26 3.27 10.16; Si 2.52 3.27 10.16; Ti 7.29 -0.77 8.29; Si -3.44 1.27 -10.61; Si 6.12 1.27 9.32; Ti 1.37 -0.63 11.31; Ti -5.82 2.20 -9.57; Si 0.13 4.23 -10.61; Si -1.04 0.31 -11.44; Ti 0.10 2.34 11.31; Si 1.34 -4.65 -10.61; Si -4.65 -1.69 -10.61; Si -5.82 0.31 10.16; Si 4.91 -1.69 -10.61; Ti -3.41 -0.63 11.31; Ti 0.10 -3.59 11.31; Ti -7.04 -0.76 -9.57; Si -2.26 -2.65 -11.44; Si 2.52 -2.65 -11.44; Si 3.74 0.31 -11.44; Ti 7.30 -0.76 -9.57; Si -2.26 3.27 -11.44; Si 2.52 3.27 -11.44; Si 6.12 1.27 -10.61; Ti -4.68 2.34 11.31; Ti 4.88 2.34 11.31; Si -5.82 0.31 -11.44; Ti 6.15 -0.63 11.31; Si 8.52 0.31 10.16; Ti -8.18 -0.63 11.31; Si 8.52 0.31 -11.44"}, "run_times": ["relaxations with the learned potential PET-MAD, which propose the guest's sites, 4 runs (96 to 192 atoms): 245 to 466 s each on 16 vCPUs (AMD EPYC).", "r²SCAN relaxation, 24 runs (96 to 193 atoms): 132 to 1,079 s each on 8 vCPUs (AMD EPYC, Intel Xeon).", "r²SCAN single point, with a search for lower electronic states, in the DFT code, 3 runs (96 to 97 atoms): 451 to 560 s each on 8 vCPUs (AMD EPYC).", "PBEsol stresses of the perfect crystal, for its lattice, in the DFT code (6 atoms): 76 s on 16 vCPUs (AMD EPYC).", "PBEsol single point, with a search for lower electronic states, in the DFT code, 2 runs (96 to 97 atoms): 316 to 319 s each on 8 vCPUs (AMD EPYC).", "RPBE stresses of the perfect crystal, for its lattice, in the DFT code (6 atoms): 59 s on 16 vCPUs (AMD EPYC).", "RPBE single point, with a search for lower electronic states, in the DFT code, 2 runs (96 to 97 atoms): 223 to 255 s each on 8 vCPUs (AMD EPYC).", "r²SCAN single point, with a search for lower electronic states, in the DFT code, 4 runs (192 to 193 atoms): 40 to 105 s each on one H200.", "r²SCAN single point, with a search for lower electronic states, in the DFT code, 6 runs (192 to 193 atoms): 46 to 94 s each on one H100.", "PBEsol single point, with a search for lower electronic states, in the DFT code, 5 runs (192 to 193 atoms): 28 to 46 s each on one H100.", "PBEsol single point, with a search for lower electronic states, in the DFT code, 2 runs (192 to 193 atoms): 24 to 43 s each on one H200.", "RPBE single point, with a search for lower electronic states, in the DFT code, 3 runs (192 to 193 atoms): 27 to 41 s each on one H100.", "RPBE single point, with a search for lower electronic states, in the DFT code, 4 runs (192 to 193 atoms): 35 to 55 s each on one H200.", "r²SCAN relaxation, 6 runs (192 to 193 atoms): 16 to 47 s each on one H200.", "r²SCAN relaxation, 4 runs (192 to 193 atoms): 24 to 37 s each on one H100."]}